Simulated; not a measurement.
{"formula": "WGe2", "space_group": "I4/mmm", "property": "dilute substitutional solute", "of": {"solute": "P"}, "method": {"name": "r²SCAN supercell, relaxed in a fixed cell and corrected for its strain", "program": "dft", "known_error": "In pure non-magnetic metals, plain r²SCAN missed 22 measured heats of solution by 0.13 eV on average and up to 0.5, 32 changes of volume by 0.6 Å³ and up to 3.8, with transition metals' the worst, and 18 bindings with a vacancy by 0.07 eV and up to 0.2, and all three heats at saturation were 0.3 to 0.7 eV too high; no compound was checked."}, "notes": ["One atom of P took the place of one of Ge or W in a supercell of 48 atoms that repeats every 9.4 Å, and the atoms were relaxed in the fixed cell. Each of two unlike sites was calculated.", "The values leave out spin–orbit coupling.", "The remaining notes are on the crystal's structure and ground state.", "The measured crystal that matches it was made under high pressure, and may be only metastable at normal pressure.", "A real form can lie above another if it is made at high pressure or temperature. DFT can also misrank two forms, as r²SCAN puts rutile above anatase, and hcp Co above bcc."], "caution": "Some of these results are doubtful; see the notes after them.", "values": {"replaces": "Ge", "heat_of_solution_from_its_element_eV": -0.18, "chemical_potential_of_the_replaced_atom_for_that_heat_from_its_element_eV": 0.0, "heat_of_solution_at_saturation_eV": 0.67, "change_of_volume_Å3_per_solute_atom": -2.1}, "structure": {"cell": {"a": 3.323, "c": 8.179}, "sites": [["W", "2a", 0, 0, 0], ["Ge", "4e", 0, 0, 0.3377]], "relaxed_in": "r²SCAN", "starting_structure": "a calculated one from the Materials Project"}, "ground_state": {"method": "r²SCAN", "program": "dft", "energy_above_hull_meV_per_atom": 127, "magnetic_order": "none"}, "notes_on_the_results": {"notes": ["Its heat of solution on Ge is −0.18 eV, counted from black P (space group Cmce; measured enthalpies usually start from red P or else from white P, which lies higher), so dissolving it gives off heat. By these energies the host lies above a mixture of other phases, and so can't grow in equilibrium. The conditions that those would set stand in for its growth, with a chemical potential, counted from the element at 0 K, of 0.00 eV for Ge. The heat would be 3.46 eV on W. At saturation the heat on Ge is 0.67 eV, with chemical potentials, counted from the elements at 0 K, of −0.85 eV for P and 0.00 eV for Ge, in equilibrium with elemental Ge, elemental W and solid WP (structure by analogy). That heat depends on how stable solid WP really is, for which only a predicted structure was used. The higher the heat at saturation, the less dissolves. The host lies 127 meV per atom above its competing phases of other formulas, and is taken as level with them for the chemical potentials, which is a convention: setting them by the host and some of those phases could move a heat by many times that much.", "With the P on Ge, relaxing moves the nearest atoms: 5 Ge by 0.01 Å outwards on average; 5 W by 0.06 Å inwards. The P ends 0.08 Å off the site, and as nearest neighbours has 5 W at 2.60 to 2.80 Å and 5 Ge at 2.62 to 2.80 Å. By the cell's stress and the host's bulk modulus, each atom of P would shrink the crystal by 2.1 Å³, or 14% of a mean atom's volume. This state has no moments, and no run started with one on the solute.", "On W the P would change the volume by +9.4 Å³, ends 0.78 Å off the site, and has 5 Ge at 2.33 to 2.65 Å and 1 W at 2.65 Å.", "No site between the atoms was calculated. Each cell was relaxed again after the P had been pushed 0.3 Å off its place, so that no symmetry could hold it. That lowered the cell's energy by 0.82 eV for the lone P on W, and the results above are for that form. A lower form may still have been missed. Zero-point motion and the entropy of vibrations are left out.", "The remaining notes are on the crystal's structure and ground state.", "Another structure of this formula, one from the Materials Project in space group Pnma, lies 58 meV per atom below the crystal."]}, "run_times": {"this_property": ["Choice of a supercell: 2 s on 16 vCPUs (AMD EPYC).", "r²SCAN single point (3 atoms, 3,200 k-points): 13 s on 4 vCPUs (AMD EPYC).", "r²SCAN single point, 2 runs (3 atoms, 3,200 k-points): 13 s each on 4 vCPUs (Intel Xeon).", "r²SCAN single point, 6 runs (48 atoms): from 40 s (3×3×3 k-mesh, spin-polarised) to 5.8 min (200 k-points) on 16 vCPUs (Intel Xeon), summing to 12 min.", "r²SCAN relaxation in a fixed cell, 7 runs (48 atoms, 3×3×3 k-mesh): from 29 s (4 steps) to 3.8 min (8 steps) on 16 vCPUs (Intel Xeon), summing to 11 min.", "Together these used 6.3 vCPU-hours.", "Its runs, timed or not, include those on the perfect crystal, but not any shared ones behind its elements' energies and its competing phases."]}}